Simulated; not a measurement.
{"pair": "Pd–Xe", "atomic_numbers": [46, 54], "series": ["Short-range repulsion between Pd and another atom", "Short-range repulsion between Xe and another atom"], "about": "The energy of two neutral atoms as they're pushed together, over that of the separate atoms in the same method. It sets how an ion scatters and slows in plasma etching, sputtering and implantation. Each value is that of the lowest electronic state found with the nuclei at rest. A real collision can be too fast to stay in that state, and can eject electrons, and in a solid the neighbours change the last few eV.", "method": "All-electron calculations in PySCF, spin-unrestricted, with scalar relativity (spin-free X2C), Gaussian nuclei, density fitting and no spin–orbit coupling. The basis is Dyall's uncontracted all-electron triple-zeta one, to which we added even-tempered diffuse functions, and d and f functions in its gaps. It has no counterpoise correction. Of the functionals, r²SCAN is the main one, and only ωB97M-V has a term for dispersion.", "search": "At each distance r²SCAN searched the spins and the numbers of filled σ, π, δ and φ orbitals, in the like double-zeta basis, with real orbitals and the symmetry C2v. It moved one electron at a time, tried the neighbouring distances' configurations and orbitals, and tried opposite spins on the two atoms. The other methods ranked up to twelve of its configurations within 2 eV of its lowest, in that basis. Its own lowest few and each of theirs were then run in the triple-zeta basis, where each method gives its lowest. They all start from r²SCAN's orbitals, so they can miss a state that it puts higher or lacks, as where Hartree–Fock would part the two spins further, or slide into another of the same symmetry. No solution's stability was tested, so one may be a saddle point, and too high. For each free atom, up to eight within 2 eV were run in every method. A d-block atom was also run from every high-spin filling of its s and d orbitals, and of their hybrids. Under about 100 eV, Hartree–Fock then made a like search of its own for the pair, and gives the lower of its two results. MP2 and CCSD(T) weren't run on that search's states.", "correlated_methods": "CCSD(T) is unrestricted MP2 in the triple-zeta basis, plus the difference between CCSD(T) and MP2 in the double-zeta one, without its highest empty orbitals. For the pair it's the lowest over the configurations that are lowest in r²SCAN, ωB97M-V or MP2. A run with an amplitude over 0.6 has broken down, and isn't counted, for the pair or for an atom. CCSD(T) also needs the same Hartree–Fock determinant in both bases. So under 100 eV it isn't given where a jump in the difference between their MP2 correlation energies suggests otherwise, as at about 0.2% of points. MP2 and CCSD(T) correlate the outer 36 of the 100 electrons, and are given only at distances where a gap still lies between those and the rest. In MP2 tests of four heavy pairs that freeze shallow shells, that raised the repulsion by up to 4% at 20 to 110 eV, and by up to 16% at a few eV.", "formulas": "ZBL, Kr–C and Molière aren't calculations of this pair. They're the general screened Coulomb formulas that simulators of sputtering and implantation use, with the last two on Firsov's screening length, as in SDTrimSP's manual (Mutzke et al., report IPP 2019-02).", "numerical_checks": "A sample of 89 pairs was searched again, about twice as widely. Atoms with open d shells are the hardest to search, and there is one such atom in 39 of those pairs, and two in 14. Of the sample's 1845 distances, the second search was over 0.05 eV lower at 5 (at worst by 0.08 eV, for Mg–La at 2.2 Å, or 4% of its energy of 2.11 eV), and the first at 4 (at worst by 0.12 eV, for Br–Zr at 2 Å, or 7.1% of its energy of -1.67 eV). At 24 test geometries of 12 pairs, a much finer grid, exact integrals on the same density, and dropping fewer nearly dependent functions each moved r²SCAN's repulsion by at most 0.004 eV, and at most 0.7%.", "lab_check": "This sort of pair hasn't been checked against measurements, which we have only for pairs of noble gases. Pairs of noble gases missed our check against 26 curves of 14 pairs, which were fitted to the scattering of fast beams between 1954 and 1974, and mostly come from one review (Leonas, Sov. Phys. Usp. 15, 266 (1973)). At the middles of those curves, from 0.4 to 78 eV, r²SCAN's closest approach is off by a mean 5.4% (the mark was 5%, the signed mean is +3.7% and the worst 13%), CCSD(T)'s by 5.4% and the ZBL formula's by 9.7%. In its changes between pairs, of a mean 0.61 Å, r²SCAN is off by 21% (the mark was a third), with the right sign in 219 of the 222 over 0.1 Å.", "doubts": ["Some of these results are doubtful; see the notes after them."], "free_atoms_in_r²SCAN": {"Pd": {"spin": 0, "highest_filled_level_eV": -4.03, "spin_in_other_methods": {"Hartree–Fock": 2}}, "Xe": {"spin": 0, "highest_filled_level_eV": -8.59}}, "energies_eV": [{"distance_Å": 0.35, "r²SCAN": 9181.7, "LDA": 9155.9, "PBE0": 9176.1, "ωB97M-V": 9181.9, "Hartree–Fock": 9196.6, "MP2": 9192.8, "CCSD(T)": 9193.8, "ZBL": 9533.3, "Kr–C": 8806.7, "Molière": 9949.6}, {"distance_Å": 0.4, "r²SCAN": 6371.5, "LDA": 6350.8, "PBE0": 6368.0, "ωB97M-V": 6372.8, "Hartree–Fock": 6386.2, "MP2": 6381.8, "CCSD(T)": 6383.0, "ZBL": 6574.9, "Kr–C": 6032.4, "Molière": 7127.2}, {"distance_Å": 0.45, "r²SCAN": 4618.1, "LDA": 4600.4, "PBE0": 4616.0, "ωB97M-V": 4620.2, "Hartree–Fock": 4634.7, "MP2": 4627.6, "CCSD(T)": 4629.7, "ZBL": 4662.5, "Kr–C": 4242.8, "Molière": 5215.0}, {"distance_Å": 0.5, "r²SCAN": 3430.8, "LDA": 3414.5, "PBE0": 3429.3, "ωB97M-V": 3433.3, "Hartree–Fock": 3448.7, "MP2": 3438.9, "CCSD(T)": 3441.9, "ZBL": 3381.9, "Kr–C": 3050.3, "Molière": 3875.8}, {"distance_Å": 0.6, "r²SCAN": 1946.7, "LDA": 1933.4, "PBE0": 1945.6, "ωB97M-V": 1949.1, "Hartree–Fock": 1964.0, "MP2": 1952.2, "CCSD(T)": 1954.6, "ZBL": 1875.2, "Kr–C": 1661.2, "Molière": 2212.9}, {"distance_Å": 0.7, "r²SCAN": 1129.1, "LDA": 1119.2, "PBE0": 1129.2, "ωB97M-V": 1132.1, "Hartree–Fock": 1143.1, "MP2": 1131.6, "CCSD(T)": 1135.0, "ZBL": 1096.0, "Kr–C": 954.1, "Molière": 1302.9}, {"distance_Å": 0.8, "r²SCAN": 692.7, "LDA": 685.3, "PBE0": 692.9, "ωB97M-V": 695.3, "Hartree–Fock": 703.7, "MP2": 695.5, "CCSD(T)": 697.3, "ZBL": 666.2, "Kr–C": 569.4, "Molière": 783.8}, {"distance_Å": 0.9, "r²SCAN": 442.1, "LDA": 436.1, "PBE0": 442.5, "ωB97M-V": 444.6, "Hartree–Fock": 451.8, "MP2": 444.2, "CCSD(T)": 445.9, "ZBL": 417.7, "Kr–C": 349.5, "Molière": 479.1}, {"distance_Å": 1.0, "r²SCAN": 280.7, "LDA": 275.9, "PBE0": 281.0, "ωB97M-V": 282.7, "Hartree–Fock": 289.3, "MP2": 281.1, "CCSD(T)": 283.2, "ZBL": 268.7, "Kr–C": 219.0, "Molière": 296.6}, {"distance_Å": 1.1, "r²SCAN": 177.6, "LDA": 173.9, "PBE0": 177.9, "ωB97M-V": 179.3, "Hartree–Fock": 184.0, "MP2": 177.8, "CCSD(T)": 179.3, "ZBL": 176.9, "Kr–C": 139.3, "Molière": 185.4}, {"distance_Å": 1.2, "r²SCAN": 112.8, "LDA": 109.9, "PBE0": 113.1, "ωB97M-V": 114.2, "Hartree–Fock": 117.6, "MP2": 112.8, "CCSD(T)": 113.9, "ZBL": 118.8, "Kr–C": 89.71, "Molière": 116.9}, {"distance_Å": 1.3, "r²SCAN": 72.02, "LDA": 69.73, "PBE0": 72.34, "ωB97M-V": 73.3, "Hartree–Fock": 75.97, "MP2": 71.84, "CCSD(T)": 72.78, "ZBL": 81.26, "Kr–C": 58.3, "Molière": 74.23}, {"distance_Å": 1.4, "r²SCAN": 46.18, "LDA": 44.28, "PBE0": 46.5, "ωB97M-V": 47.32, "Hartree–Fock": 49.55, "MP2": 45.91, "CCSD(T)": 46.73, "ZBL": 56.52, "Kr–C": 38.17, "Molière": 47.41}, {"distance_Å": 1.5, "r²SCAN": 29.56, "LDA": 27.93, "PBE0": 29.88, "ωB97M-V": 30.58, "Hartree–Fock": 32.55, "MP2": 29.25, "CCSD(T)": 30.0, "ZBL": 39.92, "Kr–C": 25.14, "Molière": 30.43}, {"distance_Å": 1.6, "r²SCAN": 18.73, "LDA": 17.31, "PBE0": 19.04, "ωB97M-V": 19.65, "Hartree–Fock": 21.44, "MP2": 18.42, "CCSD(T)": 19.1, "ZBL": 28.59, "Kr–C": 16.64, "Molière": 19.62}, {"distance_Å": 1.8, "r²SCAN": 6.959, "LDA": 5.856, "PBE0": 7.251, "ωB97M-V": 7.707, "Hartree–Fock": 9.218, "MP2": 6.68, "CCSD(T)": 7.251, "ZBL": 15.19, "Kr–C": 7.385, "Molière": 8.251}, {"distance_Å": 2.0, "r²SCAN": 1.993, "LDA": 1.125, "PBE0": 2.259, "ωB97M-V": 2.584, "Hartree–Fock": 3.868, "MP2": 1.778, "CCSD(T)": 2.225, "ZBL": 8.395, "Kr–C": 3.32, "Molière": 3.513}, {"distance_Å": 2.2, "r²SCAN": 0.073, "LDA": -0.613, "PBE0": 0.307, "ωB97M-V": 0.525, "Hartree–Fock": 1.596, "MP2": -0.061, "CCSD(T)": 0.26, "ZBL": 4.78, "Kr–C": 1.508, "Molière": 1.511}, {"distance_Å": 2.4, "r²SCAN": -0.532, "LDA": -1.069, "PBE0": -0.33, "ωB97M-V": -0.196, "Hartree–Fock": 0.673, "MP2": -0.586, "CCSD(T)": -0.376, "ZBL": 2.784, "Kr–C": 0.691, "Molière": 0.655}], "closest_approach": {"about": "The turning point of a head-on collision with that energy in the centre-of-mass frame, by interpolating each method's energies.", "values": [{"energy_eV": 1, "distance_Å": {"r²SCAN": 2.077, "LDA": 2.009, "PBE0": 2.103, "ωB97M-V": 2.134, "Hartree–Fock": 2.308, "MP2": 2.06, "CCSD(T)": 2.098, "ZBL": 2.796, "Kr–C": 2.305, "Molière": 2.299}, "formulas'_errors_in_%_of_r²SCAN's_distance": {"ZBL": 34.6, "Kr–C": 11.0, "Molière": 10.6}, "of_the_methods_but_Hartree–Fock": {"spread_in_%_of_r²SCAN's_distance": 6.0, "against_ZBL": "all stop the atoms closer together"}}, {"energy_eV": 3, "distance_Å": {"r²SCAN": 1.942, "LDA": 1.897, "PBE0": 1.956, "ωB97M-V": 1.975, "Hartree–Fock": 2.058, "MP2": 1.93, "CCSD(T)": 1.955, "ZBL": 2.372, "Kr–C": 2.026, "Molière": 2.037}, "formulas'_errors_in_%_of_r²SCAN's_distance": {"ZBL": 22.2, "Kr–C": 4.3, "Molière": 4.9}, "of_the_methods_but_Hartree–Fock": {"spread_in_%_of_r²SCAN's_distance": 4.1, "against_ZBL": "all stop the atoms closer together"}}, {"energy_eV": 10, "distance_Å": {"r²SCAN": 1.73, "LDA": 1.706, "PBE0": 1.736, "ωB97M-V": 1.746, "Hartree–Fock": 1.781, "MP2": 1.724, "CCSD(T)": 1.736, "ZBL": 1.94, "Kr–C": 1.725, "Molière": 1.755}, "formulas'_errors_in_%_of_r²SCAN's_distance": {"ZBL": 12.1, "Kr–C": -0.3, "Molière": 1.5}, "of_the_methods_but_Hartree–Fock": {"spread_in_%_of_r²SCAN's_distance": 2.3, "against_ZBL": "all stop the atoms closer together"}}, {"energy_eV": 30, "distance_Å": {"r²SCAN": 1.497, "LDA": 1.485, "PBE0": 1.499, "ωB97M-V": 1.504, "Hartree–Fock": 1.52, "MP2": 1.494, "CCSD(T)": 1.5, "ZBL": 1.585, "Kr–C": 1.458, "Molière": 1.503}, "formulas'_errors_in_%_of_r²SCAN's_distance": {"ZBL": 5.9, "Kr–C": -2.6, "Molière": 0.4}, "of_the_methods_but_Hartree–Fock": {"spread_in_%_of_r²SCAN's_distance": 1.3, "against_ZBL": "all stop the atoms closer together"}}, {"energy_eV": 100, "distance_Å": {"r²SCAN": 1.227, "LDA": 1.221, "PBE0": 1.227, "ωB97M-V": 1.23, "Hartree–Fock": 1.237, "MP2": 1.227, "CCSD(T)": 1.229, "ZBL": 1.245, "Kr–C": 1.175, "Molière": 1.234}, "formulas'_errors_in_%_of_r²SCAN's_distance": {"ZBL": 1.5, "Kr–C": -4.2, "Molière": 0.6}, "of_the_methods_but_Hartree–Fock": {"spread_in_%_of_r²SCAN's_distance": 0.7, "against_ZBL": "all stop the atoms closer together"}}, {"energy_eV": 300, "distance_Å": {"r²SCAN": 0.985, "LDA": 0.982, "PBE0": 0.986, "ωB97M-V": 0.987, "Hartree–Fock": 0.992, "MP2": 0.986, "CCSD(T)": 0.987, "ZBL": 0.975, "Kr–C": 0.932, "Molière": 0.998}, "formulas'_errors_in_%_of_r²SCAN's_distance": {"ZBL": -1.1, "Kr–C": -5.4, "Molière": 1.2}, "of_the_methods_but_Hartree–Fock": {"spread_in_%_of_r²SCAN's_distance": 0.6, "against_ZBL": "all stop the atoms farther apart"}}, {"energy_eV": 1000, "distance_Å": {"r²SCAN": 0.724, "LDA": 0.722, "PBE0": 0.724, "ωB97M-V": 0.725, "Hartree–Fock": 0.727, "MP2": 0.724, "CCSD(T)": 0.725, "ZBL": 0.718, "Kr–C": 0.691, "Molière": 0.752}, "formulas'_errors_in_%_of_r²SCAN's_distance": {"ZBL": -0.8, "Kr–C": -4.5, "Molière": 3.8}, "of_the_methods_but_Hartree–Fock": {"spread_in_%_of_r²SCAN's_distance": 0.4, "against_ZBL": "all stop the atoms farther apart"}}, {"energy_eV": 3000, "distance_Å": {"r²SCAN": 0.523, "LDA": 0.522, "PBE0": 0.523, "ωB97M-V": 0.523, "Hartree–Fock": 0.524, "MP2": 0.523, "CCSD(T)": 0.524, "ZBL": 0.519, "Kr–C": 0.503, "Molière": 0.545}, "formulas'_errors_in_%_of_r²SCAN's_distance": {"ZBL": -0.7, "Kr–C": -3.9, "Molière": 4.2}, "of_the_methods_but_Hartree–Fock": {"spread_in_%_of_r²SCAN's_distance": 0.3, "against_ZBL": "all stop the atoms farther apart"}}]}, "momentum_transfer_cross_section": {"about": "The classical scattering integral of 1 − cos θ over the impact area, at that energy in the centre-of-mass frame, by our own quadrature. A calculated curve counts only where it's positive, so the pair's attraction is left out. The nuclear stopping is the energy that the moving atom loses to one at rest, integrated over the impact area, and so is that area times half its loss in a head-on collision. It's for the elements' mean masses, and leaves out electronic stopping.", "values": [{"energy_eV": 100, "area_Å²": {"r²SCAN": 5.36, "LDA": 5.31, "PBE0": 5.37, "ωB97M-V": 5.39, "MP2": 5.36, "CCSD(T)": 5.38, "ZBL": 5.62, "Kr–C": 4.94, "Molière": 5.38}, "formulas'_errors_in_%_of_r²SCAN's_area": {"ZBL": 4.8, "Kr–C": -7.8, "Molière": 0.3}, "nuclear_stopping": {"Pd on Xe": {"energy_in_the_laboratory_eV": 181, "eV_Å²": {"r²SCAN": 480.0, "ZBL": 503.0}}, "Xe on Pd": {"energy_in_the_laboratory_eV": 223, "eV_Å²": {"r²SCAN": 592.0, "ZBL": 620.0}}}}, {"energy_eV": 300, "area_Å²": {"r²SCAN": 3.55, "LDA": 3.53, "PBE0": 3.55, "ωB97M-V": 3.56, "MP2": 3.55, "CCSD(T)": 3.56, "ZBL": 3.51, "Kr–C": 3.2, "Molière": 3.61}, "formulas'_errors_in_%_of_r²SCAN's_area": {"ZBL": -1.1, "Kr–C": -10.0, "Molière": 1.6}, "nuclear_stopping": {"Pd on Xe": {"energy_in_the_laboratory_eV": 543, "eV_Å²": {"r²SCAN": 954.0, "ZBL": 943.0}}, "Xe on Pd": {"energy_in_the_laboratory_eV": 670, "eV_Å²": {"r²SCAN": 1180.0, "ZBL": 1160.0}}}}, {"energy_eV": 1000, "area_Å²": {"r²SCAN": 2.02, "LDA": 2.01, "PBE0": 2.02, "ωB97M-V": 2.03, "MP2": 2.03, "CCSD(T)": 2.03, "ZBL": 1.97, "Kr–C": 1.82, "Molière": 2.13}, "formulas'_errors_in_%_of_r²SCAN's_area": {"ZBL": -2.8, "Kr–C": -10.0, "Molière": 5.4}, "nuclear_stopping": {"Pd on Xe": {"energy_in_the_laboratory_eV": 1811, "eV_Å²": {"r²SCAN": 1810.0, "ZBL": 1760.0}}, "Xe on Pd": {"energy_in_the_laboratory_eV": 2234, "eV_Å²": {"r²SCAN": 2240.0, "ZBL": 2170.0}}}}, {"energy_eV": 3000, "area_Å²": {"r²SCAN": 1.09, "LDA": 1.09, "PBE0": 1.09, "ωB97M-V": 1.1, "MP2": 1.1, "CCSD(T)": 1.1, "ZBL": 1.07, "Kr–C": 0.999, "Molière": 1.19}, "formulas'_errors_in_%_of_r²SCAN's_area": {"ZBL": -2.2, "Kr–C": -8.7, "Molière": 8.2}, "nuclear_stopping": {"Pd on Xe": {"energy_in_the_laboratory_eV": 5432, "eV_Å²": {"r²SCAN": 2940.0, "ZBL": 2880.0}}, "Xe on Pd": {"energy_in_the_laboratory_eV": 6701, "eV_Å²": {"r²SCAN": 3630.0, "ZBL": 3550.0}}}}]}, "electronic_states": {"about": "In r²SCAN. The screening is the energy as a share of the bare nuclei's repulsion. The spin is the excess of electrons with one spin over those with the other, or 2S. Where S² is well over S(S + 1), the determinant mixes several spin states, and its spin needn't be the true ground state's. Other methods' spins are given where their lowest configuration's differs. A dipole is positive if the second atom's end is. The next configuration's energy is over the lowest's, and is given only where one that was run lies within 1 eV. It has to differ in its numbers of σ, π, δ or φ electrons, or of doubly filled orbitals.", "values": [{"distance_Å": 0.35, "screening": 0.0898, "electrons": "36 σ, 40 π, 20 δ, 4 φ", "spin": 0, "S²": 0.0, "highest_filled_level_eV": -5.21, "dipole_D": -3.76, "next_configuration_eV": 0.71, "starts_tried": 6}, {"distance_Å": 0.4, "screening": 0.0713, "electrons": "36 σ, 40 π, 20 δ, 4 φ", "spin": 0, "S²": 0.0, "highest_filled_level_eV": -5.19, "dipole_D": -4.19, "next_configuration_eV": 0.73, "starts_tried": 8}, {"distance_Å": 0.45, "screening": 0.0581, "electrons": "36 σ, 40 π, 20 δ, 4 φ", "spin": 0, "S²": 0.0, "highest_filled_level_eV": -5.26, "dipole_D": -4.36, "starts_tried": 10}, {"distance_Å": 0.5, "screening": 0.048, "electrons": "37 σ, 40 π, 20 δ, 3 φ", "spin": 2, "S²": 2.0, "highest_filled_level_eV": -4.49, "dipole_D": 0.39, "spin_in_other_methods": {"LDA": 0, "MP2": 0}, "next_configuration_eV": 0.31, "starts_tried": 20}, {"distance_Å": 0.6, "screening": 0.0327, "electrons": "38 σ, 41 π, 20 δ, 1 φ", "spin": 2, "S²": 2.0, "highest_filled_level_eV": -4.63, "dipole_D": 0.25, "spin_in_other_methods": {"Hartree–Fock": 4}, "next_configuration_eV": 0.35, "starts_tried": 24}, {"distance_Å": 0.7, "screening": 0.0221, "electrons": "38 σ, 44 π, 18 δ", "spin": 0, "S²": 1.01, "highest_filled_level_eV": -2.95, "dipole_D": 0.81, "spin_in_other_methods": {"LDA": 2, "PBE0": 2, "ωB97M-V": 2, "Hartree–Fock": 2, "CCSD(T)": 2}, "next_configuration_eV": 0.24, "starts_tried": 23}, {"distance_Å": 0.8, "screening": 0.0155, "electrons": "39 σ, 45 π, 16 δ", "spin": 2, "S²": 2.01, "highest_filled_level_eV": -2.39, "dipole_D": 1.62, "next_configuration_eV": 0.09, "starts_tried": 20}, {"distance_Å": 0.9, "screening": 0.0111, "electrons": "40 σ, 44 π, 16 δ", "spin": 0, "S²": 0.4, "highest_filled_level_eV": -2.02, "dipole_D": -0.34, "spin_in_other_methods": {"Hartree–Fock": 2, "MP2": 2}, "next_configuration_eV": 0.41, "starts_tried": 14}, {"distance_Å": 1.0, "screening": 0.00785, "electrons": "40 σ, 44 π, 16 δ", "spin": 0, "S²": 0.0, "highest_filled_level_eV": -3.83, "dipole_D": 1.71, "starts_tried": 8}, {"distance_Å": 1.1, "screening": 0.00546, "electrons": "40 σ, 44 π, 16 δ", "spin": 0, "S²": 0.0, "highest_filled_level_eV": -5.04, "dipole_D": 0.83, "starts_tried": 5}, {"distance_Å": 1.2, "screening": 0.00378, "electrons": "40 σ, 44 π, 16 δ", "spin": 0, "S²": 0.0, "highest_filled_level_eV": -5.88, "dipole_D": -0.34, "starts_tried": 5}, {"distance_Å": 1.3, "screening": 0.00262, "electrons": "40 σ, 44 π, 16 δ", "spin": 0, "S²": 0.0, "highest_filled_level_eV": -6.52, "dipole_D": -1.16, "starts_tried": 5}, {"distance_Å": 1.4, "screening": 0.00181, "electrons": "40 σ, 44 π, 16 δ", "spin": 0, "S²": 0.0, "highest_filled_level_eV": -6.36, "dipole_D": -1.6, "starts_tried": 5}, {"distance_Å": 1.5, "screening": 0.00124, "electrons": "40 σ, 44 π, 16 δ", "spin": 0, "S²": 0.0, "highest_filled_level_eV": -6.18, "dipole_D": -1.77, "starts_tried": 5}, {"distance_Å": 1.6, "screening": 0.000838, "electrons": "40 σ, 44 π, 16 δ", "spin": 0, "S²": 0.0, "highest_filled_level_eV": -6.05, "dipole_D": -1.77, "starts_tried": 5}, {"distance_Å": 1.8, "screening": 0.00035, "electrons": "40 σ, 44 π, 16 δ", "spin": 0, "S²": 0.0, "highest_filled_level_eV": -5.86, "dipole_D": -1.45, "starts_tried": 6}, {"distance_Å": 2.0, "screening": 0.000111, "electrons": "40 σ, 44 π, 16 δ", "spin": 0, "S²": 0.0, "highest_filled_level_eV": -5.52, "dipole_D": -0.95, "starts_tried": 12}, {"distance_Å": 2.2, "screening": 4.51e-06, "electrons": "40 σ, 44 π, 16 δ", "spin": 0, "S²": 0.0, "highest_filled_level_eV": -5.0, "dipole_D": -0.45, "starts_tried": 12}, {"distance_Å": 2.4, "screening": -3.57e-05, "electrons": "40 σ, 44 π, 16 δ", "spin": 0, "S²": 0.0, "highest_filled_level_eV": -4.58, "dipole_D": -0.04, "starts_tried": 12}]}, "convergence_with_the_basis": [{"distance_Å": 0.5, "r²SCAN_eV": {"double_zeta": 3476.3, "triple_zeta": 3430.8, "quadruple_zeta": 3408.7}, "triple_over_quadruple_in_%": 0.6}, {"distance_Å": 1.0, "r²SCAN_eV": {"double_zeta": 285.5, "triple_zeta": 280.7, "quadruple_zeta": 279.6}, "triple_over_quadruple_in_%": 0.4}, {"distance_Å": 1.5, "r²SCAN_eV": {"double_zeta": 30.39, "triple_zeta": 29.56, "quadruple_zeta": 29.33}, "triple_over_quadruple_in_%": 0.8}, {"distance_Å": 2.0, "r²SCAN_eV": {"double_zeta": 2.094, "triple_zeta": 1.993, "quadruple_zeta": 1.94}, "triple_over_quadruple_in_%": 2.8}], "against_VASP": {"about": "How close VASP's PAW files can come. These are other runs than those above: r²SCAN without spin and with Fermi smearing of 0.3 eV, for the pair and its atoms, so that both codes treat spin and occupations alike. The values are free energies. VASP had its PBE-made files, a cubic box of 11 Å and the stated cutoff. Its error is against PySCF with all electrons, and includes those of its frozen cores, its overlapping spheres, its cutoff and its box, and that of PySCF's basis. The box's reached 3.5% in tests with Cs, at 3 eV. VASP's error is given as a percentage only where the all-electron repulsion is over 3 eV. A null is a run that didn't converge or finish, as VASP's may not where its spheres overlap far.", "values": [{"distance_Å": 1.1, "all_electrons_eV": 177.8, "VASP_eV": {"Pd and Xe at 400 eV": 188.8, "Pd_pv and Xe at 400 eV": 243.0, "Pd_sv_GW and Xe_sv_GW at 900 eV": 189.4}, "error_in_%": {"Pd and Xe at 400 eV": 6.2, "Pd_pv and Xe at 400 eV": 36.6, "Pd_sv_GW and Xe_sv_GW at 900 eV": 6.5}}, {"distance_Å": 1.2, "all_electrons_eV": 113.0, "VASP_eV": {"Pd and Xe at 400 eV": 129.8, "Pd_pv and Xe at 400 eV": 159.7, "Pd_sv_GW and Xe_sv_GW at 900 eV": 121.6}, "error_in_%": {"Pd and Xe at 400 eV": 14.8, "Pd_pv and Xe at 400 eV": 41.3, "Pd_sv_GW and Xe_sv_GW at 900 eV": 7.6}}, {"distance_Å": 1.3, "all_electrons_eV": 72.28, "VASP_eV": {"Pd and Xe at 400 eV": 87.55, "Pd_pv and Xe at 400 eV": 103.4, "Pd_sv_GW and Xe_sv_GW at 900 eV": 77.95}, "error_in_%": {"Pd and Xe at 400 eV": 21.1, "Pd_pv and Xe at 400 eV": 43.0, "Pd_sv_GW and Xe_sv_GW at 900 eV": 7.8}}, {"distance_Å": 1.4, "all_electrons_eV": 46.44, "VASP_eV": {"Pd and Xe at 400 eV": 58.04, "Pd_pv and Xe at 400 eV": 65.95, "Pd_sv_GW and Xe_sv_GW at 900 eV": 49.3}, "error_in_%": {"Pd and Xe at 400 eV": 25.0, "Pd_pv and Xe at 400 eV": 42.0, "Pd_sv_GW and Xe_sv_GW at 900 eV": 6.2}}, {"distance_Å": 1.5, "all_electrons_eV": 29.82, "VASP_eV": {"Pd and Xe at 400 eV": 37.81, "Pd_pv and Xe at 400 eV": 41.48, "Pd_sv_GW and Xe_sv_GW at 900 eV": 30.88}, "error_in_%": {"Pd and Xe at 400 eV": 26.8, "Pd_pv and Xe at 400 eV": 39.1, "Pd_sv_GW and Xe_sv_GW at 900 eV": 3.6}}, {"distance_Å": 1.6, "all_electrons_eV": 18.99, "VASP_eV": {"Pd and Xe at 400 eV": 24.17, "Pd_pv and Xe at 400 eV": 25.74, "Pd_sv_GW and Xe_sv_GW at 900 eV": 19.27}, "error_in_%": {"Pd and Xe at 400 eV": 27.3, "Pd_pv and Xe at 400 eV": 35.5, "Pd_sv_GW and Xe_sv_GW at 900 eV": 1.5}}, {"distance_Å": 1.8, "all_electrons_eV": 7.218, "VASP_eV": {"Pd and Xe at 400 eV": 9.253, "Pd_pv and Xe at 400 eV": 9.486, "Pd_sv_GW and Xe_sv_GW at 900 eV": 7.174}, "error_in_%": {"Pd and Xe at 400 eV": 28.2, "Pd_pv and Xe at 400 eV": 31.4, "Pd_sv_GW and Xe_sv_GW at 900 eV": -0.6}}, {"distance_Å": 2.0, "all_electrons_eV": 2.248, "VASP_eV": {"Pd and Xe at 400 eV": 3.074, "Pd_pv and Xe at 400 eV": 3.109, "Pd_sv_GW and Xe_sv_GW at 900 eV": 2.204}}, {"distance_Å": 2.2, "all_electrons_eV": 0.316, "VASP_eV": {"Pd and Xe at 400 eV": 0.673, "Pd_pv and Xe at 400 eV": 0.681, "Pd_sv_GW and Xe_sv_GW at 900 eV": 0.289}}, {"distance_Å": 2.4, "all_electrons_eV": -0.313, "VASP_eV": {"Pd and Xe at 400 eV": -0.152, "Pd_pv and Xe at 400 eV": -0.148, "Pd_sv_GW and Xe_sv_GW at 900 eV": -0.33}}]}, "notes_on_the_results": {"doubts": ["At 0.8, 0.9 Å a coupled-cluster amplitude is over 0.25, so one determinant describes the pair poorly, and MP2 and CCSD(T) are less sure there."]}, "run_times": ["a free atom's levels in PySCF, in r²SCAN and then Hartree–Fock, to choose its frozen core, 2 runs (1 atoms): 4 s each on 16 vCPUs (AMD EPYC).", "all-electron runs of a free atom in PySCF: a search of its configurations in r²SCAN, and then LDA, PBE0, ωB97M-V, Hartree–Fock, MP2 and CCSD(T), 2 runs (1 atoms): 33 to 96 s each on 16 vCPUs (AMD EPYC).", "all-electron runs of the pair at each distance in PySCF: a search of its configurations in r²SCAN, and then LDA, PBE0, ωB97M-V, Hartree–Fock, MP2 and CCSD(T) (2 atoms): 6,240 s on 32 vCPUs (AMD EPYC).", "a search of the pair's configurations, in all-electron Hartree–Fock in PySCF (2 atoms): 957 s on 16 vCPUs (Intel Xeon).", "all-electron runs of a free atom in PySCF, from each high-spin filling of its s and d orbitals: r²SCAN, LDA, PBE0, ωB97M-V, Hartree–Fock, MP2 and CCSD(T) (1 atoms): 70 s on 16 vCPUs (AMD EPYC).", "all-electron r²SCAN single points without spin in PySCF, of the pair and its atoms (2 atoms): 209 s on 16 vCPUs (Intel Xeon)."]}